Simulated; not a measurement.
{"formula": "CdSO4·H2O", "space_group": "P2_1/c", "property": "effective masses", "method": {"name": "r²SCAN without spin–orbit coupling or phonons, as the bare bands' conductivity masses, averaged over each edge's carriers at 300 K", "program": "The DFT code and BoltzTraP2 26.3.1", "known_error": "In our tests against HSE06 with spin–orbit coupling, r²SCAN's mean masses were 8% off for the electrons of 12 semiconductors and 13% off for the holes of nine, which were mostly too light."}, "notes": ["A carrier's mass is the harmonic mean over directions.", "The distance to the next band is the least at one k-point, among the states within 0.1 eV of the edge.", "The remaining notes are on the crystal's structure and ground state.", "The gap in r²SCAN is typically 20 to 30% too narrow, by our tests."], "values": {"electron_mass_mₑ": 0.53, "electron_masses_by_direction_mₑ": {"at 11° from the normal to the bc plane": 0.51, "along b": 0.52, "at 11° from c": 0.56}, "electron_density_of_states_mass_mₑ": 0.52, "effective_density_of_conduction_states_at_300_K_per_cm3": 9.5e+18, "conduction_bottom_at": "Γ", "distance_to_the_next_conduction_band_eV": 1.74, "hole_mass_mₑ": 2.9, "hole_masses_by_direction_mₑ": {"along b": 1.9, "at 11° from c": 3.0, "at 11° from the normal to the bc plane": 5.2}, "hole_density_of_states_mass_mₑ": 2.7, "effective_density_of_valence_states_at_300_K_per_cm3": 1.1e+20, "valence_top_at": "Γ", "distance_to_the_next_valence_band_eV": 0.07}, "structure": {"cell": {"a": 7.646, "b": 7.438, "c": 8.168, "beta": 122.5}, "sites": [["Cd", "4e", 0.2162, 0.2389, 0.4547], ["H", "4e", 0.2071, 0.5199, 0.6908], ["H", "4e", 0.4267, 0.0696, 0.3003], ["S", "4e", 0.2562, 0.6185, 0.2425], ["O", "4e", 0.1135, 0.7356, 0.6148], ["O", "4e", 0.1328, -0.0001, 0.7885], ["O", "4e", 0.2771, 0.098, 0.235], ["O", "4e", 0.3302, 0.5142, 0.1349], ["O", "4e", 0.4351, 0.6979, 0.4161]], "relaxed_in": "r²SCAN", "starting_structure": "a calculated one from the Materials Project"}, "ground_state": {"method": "r²SCAN", "program": "dft", "energy_above_hull_meV_per_atom": 0, "magnetic_order": "none"}, "run_times": {"this_property": ["r²SCAN single point with band energies, 5 runs (36 atoms, 3×3×3 k-mesh): from 14 s (bands at 48 k-points) to 48 s (bands at 320 k-points) on 16 vCPUs (AMD EPYC), summing to 1.9 min.", "BoltzTraP2, band interpolation and Boltzmann transport (36 atoms, 11 bands, 370 irreducible k-points): 6 s on 4 vCPUs (AMD EPYC).", "Together these used 31 vCPU-minutes."]}}